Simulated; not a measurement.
{"formula": "C4H12N18O4Zn", "space_group": "P2_1/c", "property": "spin–orbit splittings at the band edges", "method": {"name": "r²SCAN with spin–orbit coupling", "program": "dft", "known_error": "In our tests on 11 semiconductors with no atom heavier than tellurium, r²SCAN's split-off energies were typically 5% under the measured ones (in Carrier and Wei, arXiv:cond-mat/0403409), while its gaps are usually too narrow, and its spin splittings have had only one test against measurement (Sakano et al., arXiv:1205.3005)."}, "notes": ["The bands, and so the gap, were made self-consistent with spin–orbit coupling, with no atom moved.", "The crystal has an inversion, which with time reversal keeps every level twofold, so no band's spins are split.", "Coordinates of k are in the reciprocal axes of the conventional cell.", "The remaining notes are on the crystal's structure and ground state.", "In a crystal of molecules, the gap in r²SCAN+rVV10 was typically 35 to 45% narrower than by G₀W₀ in our tests."], "structure": {"cell": {"a": 7.399, "b": 15.022, "c": 6.603, "beta": 107.47}, "sites": [["Zn", "2a", 0, 0, 0], ["C", "4e", 0.2588, 0.1725, 0.0829], ["C", "4e", 0.4289, 0.0398, 0.2201], ["O", "4e", 0.0378, 0.5434, 0.2123], ["O", "4e", 0.3588, 0.7361, 0.9946], ["N", "4e", 0.0101, 0.7044, 0.641], ["N", "4e", 0.0733, 0.2211, 0.4188], ["N", "4e", 0.0989, 0.1359, 0.9577], ["N", "4e", 0.2432, 0.2387, 0.5587], ["N", "4e", 0.2883, 0.5186, 0.6456], ["N", "4e", 0.3707, 0.5983, 0.6839], ["N", "4e", 0.4099, 0.1307, 0.2126], ["N", "4e", 0.4056, 0.0011, 0.6957], ["N", "4e", 0.4494, 0.0878, 0.7214], ["H", "4e", 0.0079, 0.6046, 0.1644], ["H", "4e", 0.158, 0.5284, 0.1857], ["H", "4e", 0.2486, 0.7152, 0.8826], ["H", "4e", 0.3237, 0.708, 0.5491], ["H", "4e", 0.3319, 0.1843, 0.6272], ["H", "4e", 0.517, 0.169, 0.3154]], "relaxed_in": "r²SCAN+rVV10", "starting_structure": "a measured one from the Crystallography Open Database"}, "values": {"r²SCAN_gap_without_the_coupling_eV": 3.83, "r²SCAN_gap_with_the_coupling_eV": 3.83, "valence_top_at": "zone-boundary point k = (0.5, 0, 0)", "conduction_bottom_at": "zone-boundary point k = (0.5, 0, 0)", "valence_spin_splitting_meV": 0, "valence_spin_splitting_coefficient_α_eV_Å": 0, "conduction_spin_splitting_meV": 0, "conduction_spin_splitting_coefficient_α_eV_Å": 0}, "ground_state": {"method": "r²SCAN+rVV10", "program": "dft", "energy_above_hull_meV_per_atom": 217, "magnetic_order": "none"}, "notes_on_the_results": {"notes": ["Without the coupling, neither edge is a threefold level that lies clear of the other bands, so no split-off energy is given.", "The remaining notes are on the crystal's structure and ground state.", "Its volume ends 6% smaller than in the measured structure from which it began. The calculation leaves out thermal and zero-point expansion."]}, "run_times": {"this_property": ["r²SCAN single point, 2 runs (78 atoms): 8 s (12 k-points) and 32 s (60 k-points) on 16 vCPUs (Intel Xeon).", "r²SCAN single point with band energies, 2 runs (78 atoms, 12 k-points): 21 s (bands at 17 k-points) and 26 s (bands at 49 k-points) on 16 vCPUs (Intel Xeon).", "r²SCAN+SOC single point with band energies (78 atoms, 12 k-points, with a search for the band edges over many further k-points): 54 s on 16 vCPUs (Intel Xeon).", "Together these used 38 vCPU-minutes."]}}